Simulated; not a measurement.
{"formula": "Ni3FeSe8", "space_group": "C2/m", "property": "band gap", "method": {"name": "HSE06, without phonons or spin–orbit coupling", "program": "dft", "known_error": "In our tests HSE06 left no gap in two magnets that are measured to have one of about 1 eV or more."}, "notes": ["The calculation keeps the crystal's symmetry, so it could miss a gap that needs orbitals or charges to order, or atoms to pair.", "The remaining notes are on the crystal's structure and ground state.", "Without a U, r²SCAN+rVV10 can turn an insulating sulfide or selenide with moments into a metal, as r²SCAN did GaV₄S₈ in our tests, though most such metals had no gap in HSE06 either.", "r²SCAN+rVV10 can give a metal moments that are too large, or that the real one lacks, and can choose the wrong order."], "caution": "The crystal's structure or ground state is in some doubt; see the notes after the results.", "structure": {"cell": {"a": 12.234, "b": 7.068, "c": 5.101, "beta": 89.58}, "sites": [["Ni", "2a", 0, 0, 0], ["Ni", "4e", 0.25, 0.25, 0], ["Fe", "2b", 0, 0.5, 0], ["Se", "4i", 0.1659, 0, 0.2353], ["Se", "4i", 0.3343, 0, 0.7548], ["Se", "8j", 0.0843, 0.2511, 0.7545]], "relaxed_in": "r²SCAN+rVV10", "starting_structure": "a calculated one from the Alexandria database"}, "values": {"band_gap_eV": 0.0}, "ground_state": {"method": "r²SCAN+rVV10", "program": "dft", "energy_above_hull_meV_per_atom": 33, "band_gap_eV": 0.0, "magnetic_order": "antiferromagnetic"}, "notes_on_the_results": {"notes": ["The remaining notes are on the crystal's structure and ground state.", "The crystal's relaxation moved far from the starting structure.", "The crystal's structure is within 0.1 Å of space group P-3m1."]}, "run_times": {"this_property": ["HSE06 single point with band energies, 2 runs (24 atoms, 36 k-points, bands at 11 k-points, spin-polarised): 3.1 to 5.2 min each on 32 vCPUs.", "PBEsol+U single point, 6 runs (24 atoms, 9 k-points, spin-polarised): 19 to 36 s each on 4 vCPUs (Intel Xeon), summing to 2.9 min.", "PBEsol+U search for the lowest filling of the orbitals (24 atoms, 9 k-points, spin-polarised, light settings): 7.3 min on 4 vCPUs (Intel Xeon).", "Together these used 5.1 vCPU-hours."]}}